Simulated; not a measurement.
{"property": "capture of carriers at a defect's level", "host": "silicon", "formula": "Si", "space_group": "Fd-3m", "defect": "Zn on a site of Si next to an interstitial Na", "symbol": "Zn_Si–Na_i", "level": "(0/-1)", "series": ["Capture at the levels of Zn_Si–Na_i in silicon", "Capture at the (0/-1) level of Zn_Si in silicon, alone and with a neighbouring defect", "Capture at the (0/-1) level of Na_i in silicon, alone and with a neighbouring defect"], "method": "Every value is calculated by DFT, and not measured, in our plane-wave PAW DFT code. Each is under its method's name: the screened hybrid HSE06; DD-r²SCAN, which is r²SCAN with a share of 1/ε∞ = 0.089 of unscreened exact exchange; the middle-range hybrid HISS; or plain r²SCAN, whose gap is too narrow. The cell has 216 sites, on r²SCAN's lattice, with a shifted 2×2×2 k-mesh and smooth cutoffs centred on 300 eV (HSE06 and HISS) and 360 eV (DD-r²SCAN and r²SCAN). Each charge's start came from a search of many sites, shapes and spins in r²SCAN and HSE06, on an earlier build. HSE06 relaxed those starts. To find two states that a downhill path joins, one charge's structure is then given the other charge and relaxed. Each method relaxed both states at those spins, and followed each along the line through the minima, with closed shells kept unpolarised. Lower electronic states were searched for at both minima's structures, and not at the other points. The points take a looser SCF tolerance than the default, which moved a test's energy by under 0.2 meV. Where the carrier leaves its orbital on the defect, the difference of the two curves is extended as a straight line. Levels have Kumagai and Oba's correction (Phys. Rev. B 89, 195205), and count from that method's own band edges. Cross-sections follow Alkauskas, Yan and Van de Walle (Phys. Rev. B 90, 075202), on each method's anharmonic curves. All take HSE06's electron–phonon coupling with the bands within 26 meV of the edge, uncorrected for the cell's charge, and a point charge's Sommerfeld factor at HSE06's harmonic mean mass. That analysis is by our own code. There is no spin–orbit coupling, dispersion term, vibrational entropy or narrowing of the gap by vibrations.", "lab_check": {"result": "This kind missed most of the marks that were set before it was compared with measurements. Only its levels passed. The figures are HSE06's, mostly for Si, Ge and GaN, and no gate oxide or silicon nitride was checked.", "levels": "Passed in HSE06 and DD-r²SCAN, and missed in the other two. 55 of 57 were found, and missed by 0.13 eV on average (10% of the gap), and by up to 0.67. DD-r²SCAN's missed by 0.13, HISS's by 0.18 and r²SCAN's by 0.28. Differences within a host missed by 0.14 eV, which is 90% of their mean size, though those over 0.2 eV had the right sign in 93% of pairs. The only three in oxides (Ga₂O₃ and ZnO) were all about 0.4 eV too shallow (34 to 71% of their depth). HSE06's gaps of GaN and AlN are 8% too narrow, and the other hybrids' 5 to 16% too wide. Oxides' gaps may be further off.", "relaxation_energies": "Missed. 20 were too large by 0.17 eV on average (53% of the measured mean), as an offset and not a factor, and the other hybrids' were larger still. In GaN about 0.07 eV of that comes from how the measured ones are defined. Changes within a host were good to 28%, and those over 0.1 eV had the right sign in 96% of pairs. Ten phonon energies were 37% too low, largely as they leave out the ions beyond the cell.", "light": "Missed. All 16 energies were too low, by 0.45 eV on average (17%; DD-r²SCAN's missed by 12% and HISS's by 11%) and by up to 1.3 in ZnO, though changes over 0.2 eV within a host all had the right sign. Ten widths in GaN were within 11% on average, but their order was unreliable.", "cross_sections": "Missed badly. 30 of 44 got a value. The 16 that release under three times their relaxation energy were off by a median factor of 10, and by up to 10⁵. The other 14 were off by a median factor of about 6,000, and by up to 10¹⁰ or more, nearly all too low, as were all 7 at attractive centres.", "barriers": "Missed. The cross-sections' own had a value for only 11, which missed by 0.02 eV on average, or as much as their size. Of the 16 classical barriers on the curves, 8 were under 0.1 eV, and the rest were 0.12 to 2.3 eV. So a high barrier or a small cross-section here doesn't show that the real capture is slow."}, "known_error": "A random sample, of 69 levels of 25 defects, was repeated in HSE06 in a cell about twice as large, at one k-point. In gaps over 2 eV the levels moved by 0.3% of the gap on average, the relaxation energies by 1.5% of their mean and the barriers by 5% of theirs. In narrower gaps those were 1.3%, 7% and 27%, the last mostly in a few cases. Cross-sections typically moved under twofold, but at worst by over 10⁵ (in Ge). By the later, fuller set of those repeats, about one in nine distances between the minima, and one in seven Huang–Rhys factors, moved by 10% or more. Searching 26 crossings in all coordinates changed their barriers by about 20% of their mean, and lowered 5 by over 0.1 eV. In a small cell, VASP's HSE06 repeated 172 sums of the two relaxation energies to 0.3% of their mean in the wider gaps, and to 0.5% in the narrower. In one more it ended in another electronic state, and was 55% higher. A barrier that rests on an extended curve is rough. Searching 61 defects again, with three times the random moves, found a lower state at 7 of their 183 stable charges (4%).", "definitions": "Q is the mass-weighted distance along the straight line from the higher charge's minimum (x = 0) to the lower's (x = 1). A charge's relaxation energy is its energy at the other's structure above its own minimum. Its phonon energy is from the cell's curvature along Q about that minimum, and its Huang–Rhys factor counts the phonons in its relaxation. A barrier on the curves is the least classical energy at which the two states meet, with the carrier at its band's edge. Tunnelling or a crossing off the line can make a real activation energy far lower, and a repulsive centre's field adds to it. Marcus's is (released − λ)²/4λ, for the mean relaxation energy λ, where the two are within twofold. A capture is inverted if it releases more than the final charge's relaxation energy. Light's energies are vertical ones, between the level and that band's edge. They're given where they lie in the gap and both charges keep the carrier on the defect, and don't show that it glows. A width is at half height, for a Gaussian. It takes one vibration along the line for all those in the cell, and so is narrower than they would give wherever soft and stiff ones both take part. A cross-section is for direct capture by many phonons alone, into one final structure, and is the coefficient over √(3kT/m), with the density-of-states mass. It leaves out capture through excited or hydrogen-like states, other vibrations, Auger capture and light, so a real one can be far larger. The carrier is taken to be in its band, though many oxides trap holes by themselves. A host's atom between the sites, with an empty site beside it, has sometimes just swung aside by about 1 Å, with its bonds whole. A small v is a vacancy.", "notes_with_values_in_HSE06_unless_they_name_another_method": ["Some of these results are doubtful; see the notes after them."], "band_gap_eV": {"HSE06": 1.14, "DD-r²SCAN": 1.15, "HISS": 1.42, "r²SCAN": 0.77}, "level_above_valence_band_eV": {"HSE06": 0.3, "DD-r²SCAN": 0.28, "HISS": 0.46, "r²SCAN": 0.15}, "distance_between_the_minima_u½Å": {"HSE06": 1.79, "DD-r²SCAN": 1.65, "HISS": 2.38, "r²SCAN": 0.61}, "longest_move_of_an_atom_Å": {"HSE06": 0.17, "DD-r²SCAN": 0.16, "HISS": 0.25, "r²SCAN": 0.04}, "states": [{"charge": 0, "net_spin_μB": 1, "structure_in_HSE06": "One Zn lies on a 4-fold site of Si, with 4 Si at 2.29 to 2.74 Å and 1 Na at 2.50 Å. One Na lies between the sites, with 1 Zn at 2.50 Å and 9 Si at 2.54 to 2.83 Å. Those two atoms are 2.50 Å apart.", "relaxation_is_a_rough_one_from_an_extended_curve_in": "HSE06", "relaxation_energy_eV": {"HSE06": 0.13, "DD-r²SCAN": 0.08, "HISS": 0.21, "r²SCAN": 0.03}, "phonon_energy_meV": {"HSE06": 18, "DD-r²SCAN": 18, "HISS": 16, "r²SCAN": 25}, "Huang_Rhys_factor": {"HSE06": 7.4, "DD-r²SCAN": 4.6, "HISS": 13.0, "r²SCAN": 1.1}}, {"charge": -1, "net_spin_μB": 0, "structure_in_HSE06": "One Zn lies on a 4-fold site of Si, with 4 Si at 2.30 to 2.46 Å and 1 Na at 2.47 Å. One Na lies between the sites, with 1 Zn at 2.47 Å and 9 Si at 2.54 to 2.80 Å. Those two atoms are 2.47 Å apart.", "relaxation_energy_eV": {"HSE06": 0.22, "DD-r²SCAN": 0.19, "HISS": 0.34, "r²SCAN": 0.04}, "phonon_energy_meV": {"HSE06": 27, "DD-r²SCAN": 27, "HISS": 27, "r²SCAN": 29}, "Huang_Rhys_factor": {"HSE06": 8.1, "DD-r²SCAN": 7.1, "HISS": 12.0, "r²SCAN": 1.3}}], "electron_capture": {"reaction": "Zn_Si–Na_i(0) + e⁻ → Zn_Si–Na_i(-1)", "centre": "neutral", "energy_released_eV": {"HSE06": 0.84, "DD-r²SCAN": 0.86, "HISS": 0.96, "r²SCAN": 0.62}, "barrier_rests_on_an_extended_curve_in": "HSE06, DD-r²SCAN, HISS and r²SCAN", "barrier_on_the_curves_eV": {"HSE06": 0.35, "DD-r²SCAN": 0.41, "HISS": "0.2 to 0.3, by where the extension begins", "r²SCAN": 0.75}, "Marcus's_barrier_eV": {"HSE06": 0.64, "HISS": 0.44, "r²SCAN": "over 2.5"}, "emitted_light_eV": {"HSE06": 0.63, "DD-r²SCAN": 0.67, "HISS": 0.62, "r²SCAN": 0.59}, "its_width_at_0_K_eV": {"HSE06": 0.17, "DD-r²SCAN": 0.17, "HISS": 0.2, "r²SCAN": 0.08}, "absorbed_light_that_frees_the_carrier_eV": {"DD-r²SCAN": 0.95, "HISS": 1.16, "r²SCAN": 0.65}, "doubts_on_the_cross_section": "In HSE06 the capture releases over three times its relaxation energy, where one vibration gives far too little, and other routes usually take over.", "direct_multiphonon_cross_section_at_300_K_cm²": {"HSE06": 4.4e-20, "DD-r²SCAN": 6.6e-21, "r²SCAN": 2.8e-23}, "its_range_among_the_hybrids_in_decades": 0.8, "in_HSE06": {"coupling_eV_per_u½Å": 0.0098, "coupling_taken_at": "Zn_Si–Na_i(0)", "Sommerfeld_factor_at_300_K": 1.0, "coefficient_at_300_K_cm³_per_s": 9.1e-13, "cross_section_cm²": {"150 K": 1e-22, "450 K": 8.9e-19}, "its_activation_energy_near_300_K_eV": 0.21}}, "hole_capture": {"reaction": "Zn_Si–Na_i(-1) + h⁺ → Zn_Si–Na_i(0)", "centre": "attractive", "energy_released_eV": {"HSE06": 0.3, "DD-r²SCAN": 0.28, "HISS": 0.46, "r²SCAN": 0.15}, "barrier_rests_on_an_extended_curve_in": "HSE06, DD-r²SCAN, HISS and r²SCAN", "barrier_on_the_curves_eV": {"HSE06": 0.09, "DD-r²SCAN": "0.2 to 1.1, by where the extension begins", "HISS": "0.1 to 0.2, by where the extension begins", "r²SCAN": "0.2 to 0.3, by where the extension begins"}, "Marcus's_barrier_eV": {"HSE06": 0.02, "HISS": 0.03, "r²SCAN": 0.11}, "emitted_light_eV": {"DD-r²SCAN": 0.2, "HISS": 0.25, "r²SCAN": 0.12}, "its_width_at_0_K_eV": {"DD-r²SCAN": 0.05, "HISS": 0.11, "r²SCAN": 0.05}, "absorbed_light_that_frees_the_carrier_eV": {"HSE06": 0.51, "DD-r²SCAN": 0.47, "HISS": 0.8, "r²SCAN": 0.19}, "doubts_on_the_cross_section": "A value over 7.5e-14 cm² passes what s-wave scattering allows at 300 K, so it only shows that the capture is very fast.", "direct_multiphonon_cross_section_at_300_K_cm²": {"HSE06": 1e-13}, "in_HSE06": {"coupling_eV_per_u½Å": 0.045, "coupling_taken_at": "Zn_Si–Na_i(0)", "Sommerfeld_factor_at_300_K": 6.9, "coefficient_at_300_K_cm³_per_s": 1.6e-06, "cross_section_cm²": {"150 K": 9.5e-14, "450 K": 1.1e-13}, "its_activation_energy_near_300_K_eV": 0.01}}, "agreement_between_methods": {"the_level_lies": {"in the gap's lower half": "HSE06, DD-r²SCAN, HISS and r²SCAN"}, "the_electron's_capture_is": {"inverted": "HSE06, DD-r²SCAN, HISS and r²SCAN"}, "the_hole's_capture_is": {"inverted": "HSE06, DD-r²SCAN, HISS and r²SCAN"}, "range_of_λ_among_the_hybrids_as_percent_of_its_mean": 70}, "atoms_in_HSE06": {"orbital_that_takes_the_carrier": "By Löwdin's projections at x = 0.5 and one k-point, which can make like atoms differ, it has 35% on Si7 (mostly p) and 5% on Si2 (mostly p), and 15% on the half of the atoms that is furthest from the defect.", "bonds_and_near_distances_that_change_most_Å_from_0_to_-1": ["Si7–Zn1 2.745 → 2.462", "Si7–Na1 2.772 → 2.724", "Zn1–Na1 2.500 → 2.467", "Si9–Na1 2.827 → 2.803", "Si11–Si13 2.367 → 2.343", "Si14–Si12 2.367 → 2.343"], "columns": "atom | place at x = 0, in Å from the defect's middle | move to x = 1, in Å | moments at x = 0 and 1, in μB", "nearest_atoms": ["Na1 | -0.65 -0.76 -0.76 | -0.01 -0.01 -0.01 | 0.02 0.00", "Zn1 | 0.65 0.76 0.76 | 0.11 -0.09 -0.09 | 0.11 0.00", "Si1 | 2.14 1.99 1.99 | -0.05 0.00 0.00 | 0.02 0.00", "Si2 | -0.72 -0.87 1.97 | 0.00 0.05 -0.01 | 0.03 0.00", "Si3 | -0.72 1.97 -0.87 | 0.01 -0.01 0.05 | 0.03 0.00", "Si4 | 0.71 -2.27 -2.27 | 0.05 0.02 0.02 | 0.04 0.00", "Si5 | -2.16 -2.26 0.65 | 0.01 0.01 0.01 | 0.00 0.00", "Si6 | -2.16 0.65 -2.26 | 0.01 0.01 0.01 | 0.00 0.00", "Si7 | 2.12 -0.89 -0.89 | -0.05 0.07 0.07 | 0.30 0.00", "Si8 | -3.47 -0.81 -0.81 | 0.00 0.00 0.00 | 0.00 0.00", "Si9 | -0.72 -3.58 -0.81 | 0.01 0.02 0.00 | 0.00 0.00", "Si10 | -0.72 -0.81 -3.58 | 0.01 0.00 0.02 | 0.00 0.00", "Si11 | 3.38 -2.18 0.58 | 0.01 0.00 -0.05 | 0.03 0.00", "Si12 | 3.38 0.58 -2.18 | 0.01 -0.05 0.00 | 0.03 0.00", "Si13 | 4.74 -3.54 -0.81 | 0.01 -0.01 0.00 | 0.03 0.00", "Si14 | 4.74 -0.81 -3.54 | 0.01 0.00 -0.01 | 0.03 0.00"]}, "curves_in_HSE06": {"columns": "x | Q in u½Å | the cell's energy in eV above its own minimum, of Zn_Si–Na_i(0) | of Zn_Si–Na_i(-1). Brackets mark a point that the curve leaves out, as one charge's electrons are changing their state there or before it, and a dash one that wasn't obtained.", "points": ["-4.80 | -8.60 | 2.599 | –", "-3.49 | -6.25 | 1.393 | (2.442)", "-2.26 | -4.05 | 0.594 | (1.535)", "-1.05 | -1.87 | 0.129 | 0.738", "0.00 | 0.00 | 0.000 | 0.216", "0.25 | 0.45 | 0.008 | 0.129", "0.50 | 0.90 | 0.033 | 0.061", "0.75 | 1.34 | 0.073 | 0.016", "1.00 | 1.79 | (0.110) | 0.000", "1.75 | 3.14 | (0.294) | 0.190", "2.29 | 4.10 | – | 0.661", "2.76 | 4.95 | – | 1.463", "3.20 | 5.73 | – | 2.673"]}, "host_crystal": {"primitive_cell_Å": ["0.0000 2.7221 -2.7221", "-2.7221 -2.7221 0.0000", "0.0000 2.7221 2.7221"], "supercell_matrix": [[-3, -6, -3], [-3, 0, 3], [-3, 0, -3]], "nearest_image_Å": 16.3, "means_over_directions_in_HSE06": {"optical_permittivity": 11.22, "static_permittivity": 11.2}, "masses_of_one_band_and_valley_in_HSE06": {"electron": {"density_of_states": 0.32, "harmonic_mean": 0.26}, "hole": {"density_of_states": 0.57, "harmonic_mean": 0.22}}}, "notes_on_the_results": {"notes_with_values_in_HSE06_unless_they_name_another_method": ["In r²SCAN Zn_Si–Na_i(0) has a partly filled level, so its values are less sure.", "In r²SCAN part of the carrier's orbital lies far from the defect's middle, so its values may depend on the cell's size."]}, "run_times": ["HSE06 relaxation and search for lower electronic states in our DFT code, 3 runs (217 atoms): 27 to 37 s each on one H100.", "HSE06 in our DFT code: both charges' relaxations, the points of both curves, and the searches for lower electronic states (217 atoms): 256 s on one H100.", "HSE06 relaxation of the perfect supercell, and band edges in the primitive cell, in our DFT code (216 atoms): 23 s on one H200.", "HSE06 electron–phonon couplings with the band edges in our DFT code (217 atoms): 233 s on one H100.", "DD-r²SCAN in our DFT code: both charges' relaxations, the points of both curves, and the searches for lower electronic states (217 atoms): 486 s on one H100.", "DD-r²SCAN relaxation of the perfect supercell, and band edges in the primitive cell, in our DFT code (216 atoms): 19 s on one H200.", "HISS in our DFT code: both charges' relaxations, the points of both curves, and the searches for lower electronic states (217 atoms): 407 s on one H100.", "HISS relaxation of the perfect supercell, and band edges in the primitive cell, in our DFT code (216 atoms): 29 s on one H100.", "r²SCAN in our DFT code: both charges' relaxations, the points of both curves, and the searches for lower electronic states (217 atoms): 2,828 s on 32 vCPUs (AMD EPYC 9755).", "r²SCAN relaxation of the perfect supercell, and band edges in the primitive cell, in our DFT code (216 atoms): 34 s on 32 vCPUs (AMD EPYC)."]}